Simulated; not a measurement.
{"series": "Ions by the loss of vinyl from Se(vinyl)X, in the gas", "what_changes": "the ligand X", "about": "These values are gathered from the members' own records, and the series may have further members that aren't given here. A pair of members is compared in the methods that have both. The methods disagree on it if two put it in opposite orders, each by more than any stated margin, and it's otherwise too close to tell if one is within that margin. Signs are counted likewise. A percentage is null where the mean size is within the margin. Agreement between methods doesn't show that they're right.", "quantities": [{"quantity": "the threshold at 0 K of dissociative attachment, with the electron on what is lost, in eV", "methods_and_checks": ["A threshold is the least energy that an electron has to bring for the parts at rest, with no barrier or resonance calculated, and a negative one means that the step gives out energy. Single points in PySCF, in a triple-zeta basis with diffuse functions (quadruple zeta for CCSD(T)), on ωB97X-D3(BJ) structures, with a shared spin–orbit shift and, unless the value is vertical, zero-point energy. A member may never have been made. Each ion has the lowest form that any start reached. Other isomers weren't searched for, and may lie lower. Thresholds of attachment aren't checked against measurements."], "members": [{"member": "e⁻ + SeH(vinyl) → SeH + C2H3⁻ (X = H)", "ωB97M-V": 2.36, "PBE0-D3(BJ)": 2.58, "r²SCAN-D4": 2.51, "B2GP-PLYP-D3(BJ)": 2.47, "CCSD(T)": 2.4}, {"member": "e⁻ + SeMe(vinyl) → SeMe + C2H3⁻ (X = Me)", "ωB97M-V": 2.38, "PBE0-D3(BJ)": 2.59, "r²SCAN-D4": 2.52, "B2GP-PLYP-D3(BJ)": 2.5, "CCSD(T)": 2.45}, {"member": "e⁻ + Se(vinyl)2 → Se(vinyl) + C2H3⁻ (X = vinyl, vinyl)", "ωB97M-V": 2.29, "PBE0-D3(BJ)": 2.47, "r²SCAN-D4": 2.37, "B2GP-PLYP-D3(BJ)": 2.43, "CCSD(T)": 2.36}, {"member": "e⁻ + Se(vinyl)Cl → SeCl + C2H3⁻ (X = Cl)", "ωB97M-V": 2.3, "PBE0-D3(BJ)": 2.5, "r²SCAN-D4": 2.43, "B2GP-PLYP-D3(BJ)": 2.43, "CCSD(T)": 2.37}], "agreement": {"margin": 0.05, "all methods": {"on_each_member's_sign": {"agree": 4, "disagree": 0}, "on_each_pair's_order": {"agree": 2, "disagree": 0, "too_close_to_tell": 4}}, "PBE0-D3(BJ) against ωB97M-V": {"on_each_member's_sign": {"agree": 4, "disagree": 0}, "on_each_pair's_order": {"agree": 4, "disagree": 0, "too_close_to_tell": 2}, "mean_difference": 0.203, "mean_absolute_difference_as_percent_of_the_mean_size": 8.7, "mean_absolute_difference_in_changes_between_members_as_percent_of_their_mean_size": 39.4}, "r²SCAN-D4 against ωB97M-V": {"on_each_member's_sign": {"agree": 4, "disagree": 0}, "on_each_pair's_order": {"agree": 4, "disagree": 0, "too_close_to_tell": 2}, "mean_difference": 0.125, "mean_absolute_difference_as_percent_of_the_mean_size": 5.4, "mean_absolute_difference_in_changes_between_members_as_percent_of_their_mean_size": 66.7}, "B2GP-PLYP-D3(BJ) against ωB97M-V": {"on_each_member's_sign": {"agree": 4, "disagree": 0}, "on_each_pair's_order": {"agree": 2, "disagree": 0, "too_close_to_tell": 4}, "mean_difference": 0.125, "mean_absolute_difference_as_percent_of_the_mean_size": 5.4, "mean_absolute_difference_in_changes_between_members_as_percent_of_their_mean_size": 30.3}, "CCSD(T) against ωB97M-V": {"on_each_member's_sign": {"agree": 4, "disagree": 0}, "on_each_pair's_order": {"agree": 2, "disagree": 0, "too_close_to_tell": 4}, "mean_difference": 0.0625, "mean_absolute_difference_as_percent_of_the_mean_size": 2.7, "mean_absolute_difference_in_changes_between_members_as_percent_of_their_mean_size": 27.3}}}, {"quantity": "the threshold at 0 K of dissociative ionisation, in eV", "methods_and_checks": ["A threshold is the least energy that an electron has to bring for the parts at rest, with no barrier or resonance calculated, and a negative one means that the step gives out energy. Single points in PySCF, in a triple-zeta basis with diffuse functions (quadruple zeta for CCSD(T)), on ωB97X-D3(BJ) structures, with a shared spin–orbit shift and, unless the value is vertical, zero-point energy. A member may never have been made. Each ion has the lowest form that any start reached. Other isomers weren't searched for, and may lie lower. The check that follows covers only the members that are marked as within it. On 16 measured thresholds of dissociative ionisation (of halomethanes, three hydrides and three carbonyls), ωB97M-V is off by a mean of 0.25 eV (2.1%), which passes the limit of 3% that was set beforehand, as do its trends."], "members": [{"member": "e⁻ + SeH(vinyl) → SeH⁺ + C2H3 + 2 e⁻ (X = H)", "ωB97M-V": 12.83, "PBE0-D3(BJ)": 12.88, "r²SCAN-D4": 12.79, "B2GP-PLYP-D3(BJ)": 12.79, "CCSD(T)": 12.82}, {"member": "e⁻ + SeMe(vinyl) → SeMe⁺ + C2H3 + 2 e⁻ (X = Me)", "ωB97M-V": 11.92, "PBE0-D3(BJ)": 11.92, "r²SCAN-D4": 11.79, "B2GP-PLYP-D3(BJ)": 11.91, "CCSD(T)": 11.98}, {"member": "e⁻ + Se(vinyl)2 → Se(vinyl)⁺ (rearranged) + C2H3 + 2 e⁻ (X = vinyl, vinyl)", "note": "Se(vinyl)⁺ has 1 new Se–C contact at a bonding distance (2.01 Å). So this value isn't comparable with an intact ion's. The triplet of Se(vinyl)⁺ lies too close to its singlet to be sure of its spin.", "ωB97M-V": 11.54, "PBE0-D3(BJ)": 11.48, "r²SCAN-D4": 11.32, "B2GP-PLYP-D3(BJ)": 11.48, "CCSD(T)": 11.48}, {"member": "e⁻ + Se(vinyl)Cl → SeCl⁺ + C2H3 + 2 e⁻ (X = Cl)", "ωB97M-V": 12.34, "PBE0-D3(BJ)": 12.3, "r²SCAN-D4": 12.14, "B2GP-PLYP-D3(BJ)": 12.3, "CCSD(T)": 12.36}], "agreement": {"margin": 0.05, "all methods": {"on_each_member's_sign": {"agree": 4, "disagree": 0}, "on_each_pair's_order": {"agree": 6, "disagree": 0}}, "PBE0-D3(BJ) against ωB97M-V": {"on_each_member's_sign": {"agree": 4, "disagree": 0}, "on_each_pair's_order": {"agree": 6, "disagree": 0}, "mean_difference": -0.0125, "mean_absolute_difference_as_percent_of_the_mean_size": 0.3, "mean_absolute_difference_in_changes_between_members_as_percent_of_their_mean_size": 8.6}, "r²SCAN-D4 against ωB97M-V": {"on_each_member's_sign": {"agree": 4, "disagree": 0}, "on_each_pair's_order": {"agree": 6, "disagree": 0}, "mean_difference": -0.147, "mean_absolute_difference_as_percent_of_the_mean_size": 1.2, "mean_absolute_difference_in_changes_between_members_as_percent_of_their_mean_size": 14.2}, "B2GP-PLYP-D3(BJ) against ωB97M-V": {"on_each_member's_sign": {"agree": 4, "disagree": 0}, "on_each_pair's_order": {"agree": 6, "disagree": 0}, "mean_difference": -0.0375, "mean_absolute_difference_as_percent_of_the_mean_size": 0.3, "mean_absolute_difference_in_changes_between_members_as_percent_of_their_mean_size": 3.5}, "CCSD(T) against ωB97M-V": {"on_each_member's_sign": {"agree": 4, "disagree": 0}, "on_each_pair's_order": {"agree": 6, "disagree": 0}, "mean_difference": 0.0025, "mean_absolute_difference_as_percent_of_the_mean_size": 0.3, "mean_absolute_difference_in_changes_between_members_as_percent_of_their_mean_size": 9.1}}}, {"quantity": "the threshold at 0 K of dissociative attachment, with the electron on what remains, in eV", "methods_and_checks": ["A threshold is the least energy that an electron has to bring for the parts at rest, with no barrier or resonance calculated, and a negative one means that the step gives out energy. Single points in PySCF, in a triple-zeta basis with diffuse functions (quadruple zeta for CCSD(T)), on ωB97X-D3(BJ) structures, with a shared spin–orbit shift and, unless the value is vertical, zero-point energy. A member may never have been made. Each ion has the lowest form that any start reached. Other isomers weren't searched for, and may lie lower. Thresholds of attachment aren't checked against measurements."], "members": [{"member": "e⁻ + SeH(vinyl) → SeH⁻ + C2H3 (X = H)", "ωB97M-V": 0.98, "PBE0-D3(BJ)": 1.01, "r²SCAN-D4": 0.85, "B2GP-PLYP-D3(BJ)": 1.01, "CCSD(T)": 0.95}, {"member": "e⁻ + SeMe(vinyl) → SeMe⁻ + C2H3 (X = Me)", "ωB97M-V": 1.42, "PBE0-D3(BJ)": 1.47, "r²SCAN-D4": 1.33, "B2GP-PLYP-D3(BJ)": 1.45, "CCSD(T)": 1.39}, {"member": "e⁻ + Se(vinyl)2 → Se(vinyl)⁻ + C2H3 (X = vinyl, vinyl)", "ωB97M-V": 0.98, "PBE0-D3(BJ)": 0.99, "r²SCAN-D4": 0.81, "B2GP-PLYP-D3(BJ)": 0.99, "CCSD(T)": 0.95}, {"member": "e⁻ + Se(vinyl)Cl → SeCl⁻ + C2H3 (X = Cl)", "ωB97M-V": 0.61, "PBE0-D3(BJ)": 0.69, "r²SCAN-D4": 0.56, "B2GP-PLYP-D3(BJ)": 0.65, "CCSD(T)": 0.6}], "agreement": {"margin": 0.05, "all methods": {"on_each_member's_sign": {"agree": 4, "disagree": 0}, "on_each_pair's_order": {"agree": 5, "disagree": 0, "too_close_to_tell": 1}}, "PBE0-D3(BJ) against ωB97M-V": {"on_each_member's_sign": {"agree": 4, "disagree": 0}, "on_each_pair's_order": {"agree": 5, "disagree": 0, "too_close_to_tell": 1}, "mean_difference": 0.0425, "mean_absolute_difference_as_percent_of_the_mean_size": 4.3, "mean_absolute_difference_in_changes_between_members_as_percent_of_their_mean_size": 9.5}, "r²SCAN-D4 against ωB97M-V": {"on_each_member's_sign": {"agree": 4, "disagree": 0}, "on_each_pair's_order": {"agree": 5, "disagree": 0, "too_close_to_tell": 1}, "mean_difference": -0.11, "mean_absolute_difference_as_percent_of_the_mean_size": 11.0, "mean_absolute_difference_in_changes_between_members_as_percent_of_their_mean_size": 16.5}, "B2GP-PLYP-D3(BJ) against ωB97M-V": {"on_each_member's_sign": {"agree": 4, "disagree": 0}, "on_each_pair's_order": {"agree": 5, "disagree": 0, "too_close_to_tell": 1}, "mean_difference": 0.0275, "mean_absolute_difference_as_percent_of_the_mean_size": 2.8, "mean_absolute_difference_in_changes_between_members_as_percent_of_their_mean_size": 3.7}, "CCSD(T) against ωB97M-V": {"on_each_member's_sign": {"agree": 4, "disagree": 0}, "on_each_pair's_order": {"agree": 5, "disagree": 0, "too_close_to_tell": 1}, "mean_difference": -0.025, "mean_absolute_difference_as_percent_of_the_mean_size": 2.5, "mean_absolute_difference_in_changes_between_members_as_percent_of_their_mean_size": 2.5}}}]}